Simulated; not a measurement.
{"material": "amorphous SiO₂/largely crystalline HfO₂ with an oxide layer of 75% Sn and 25% Tc", "family": "dipole layers between amorphous silica and largely crystalline hafnia", "design": {"dopant": "Tc", "codopant": "Sn", "share": 75}, "added_cations_1e14_per_cm2": {"Sn": 5.44, "Tc": 1.81}, "method": "Learned potentials made this structure. NEP89 quenched the two films, and PET-MAD relaxed them, and then, with every mass set to 25 u, melted the middle of the stack at 5000 K, held it at 3200 K for 4.5 ps, cooled it to 1400 K in 9 ps and then to 100 K, and relaxed it. r²SCAN at 500 eV (PAW, Γ point, dipole correction) then relaxed it for up to 12 steps, towards 0.12 eV/Å. Atoms tagged 0 stayed where the potentials put them, and those tagged 2 moved as one body. The undoped stacks' and crystalline oxides' values were calculated beforehand in the DFT code, with the same PAW files. A threshold shift is the vacuum step of a blank, which is the same stack with a layer of HfO₂, less this stack's. In trials with Tc alone, no chain of bonds joined the silica to the hafnia in 8 of 11 cells. The shift of such a cell is that of two separate faces with the oxide between them, and not of a bonded gate stack.", "check_against_measurements": "This method missed its check: for six elements, differences between mean shifts were 0.32 V off, where 0.25 was allowed and predicting no change gives 0.44. That supports a large change's direction, and not its size. The other quantities are unchecked. No measured shift was compared for Sn. No measured shift was compared for Tc.", "limits": "There is no silicon channel, gate metal or fixed charge, and the layer was put at the interface by hand. The potentials have no explicit long-range electrostatics. PET-MAD's energies favour large dipoles more than r²SCAN's do, so it probably exaggerates differences between layers. The slab's free faces can set its gap. The melt's height is fixed by an assumed volume for each oxide, which the added thickness mostly repeats.", "note": "This is one small glass. Its step scatters from glass to glass by 0.6 to 1.2 V, depending on the layer, so only the mean of many is a prediction. A state's shares are as the DFT code divides it among the atoms, and another division would give other shares.", "zero_of_the_shifts": "The blank only adds HfO₂ to HfO₂, which should shift nothing, yet its vacuum step lies 0.26 ± 0.05 V from that of the stack with no layer, for an unknown cause. So the zero of these shifts is unsure by about that much, and those from the blank were mostly more negative than the measured ones.", "threshold_shift_of_all_cells_V": {"mean": 0.016, "standard_error": 0.079, "cells": 110, "mean_from_the_stack_with_no_layer": 0.303}, "r2SCAN": {"vacuum_step_hafnia_less_silica_eV": -1.042, "slab_gap_eV": 0.686, "highest_filled_state_shares": {"O": 0.94, "Si": 0.0, "Hf": 0.0, "Sn": 0.03, "Tc": 0.03}, "lowest_empty_state_shares": {"O": 0.51, "Si": 0.0, "Hf": 0.01, "Sn": 0.03, "Tc": 0.45}, "threshold_shift_V": -0.598, "largest_force_left_eV_per_angstrom": 0.091, "dopants": {"Sn": {"effective_coordination_number": 4.47, "oxygen_bond_angstrom": 2.041, "share_of_its_oxygens_on_Si": 0.32, "share_of_its_oxygens_on_Hf": 0.32}, "Tc": {"effective_coordination_number": 3.77, "oxygen_bond_angstrom": 1.719, "share_of_its_oxygens_on_Si": 0.0, "share_of_its_oxygens_on_Hf": 0.5}}, "Si_O_Si_bridges": 45, "oxygens_on_one_Si": 6, "O_O_bonds": 1}, "HSE06_on_that_structure": {"vacuum_step_hafnia_less_silica_eV": -1.099, "slab_gap_eV": 1.544}, "structure_from_the_learned_potentials": {"cell_angstrom": [10.5, 10.5, 30.0], "elements": "O O Si O Si O Si O O O O Si O Si O O Si O O O O O O Si O O O O Si O O O Si Si Si O O Si O O Si O Si O O Si Si O O Si O Si Si O Si Si O O O O O O O O O O O Si O O Si Si O O Hf Hf O O O Hf Hf O O O O Hf Hf O Hf O Hf Hf O O O O O O O Hf Hf O O O O O O O O O Hf Hf O O O Hf Hf O O Hf O Hf O O O O Hf O Hf Hf O Hf Hf O O O O O Hf O Hf O O O O O O O Sn O Sn O O Sn Sn O Tc O O O Sn O Sn O O O Tc O O O O", "tags": "000011001110110101010000001100001000010110110011101011110100011001001010111221221112122122212111212211112111122112121222212221112221122212121221111111111111111111111111111", "positions_angstrom": [[2.664, 7.051, 7.464], [5.564, 3.476, 7.935], [6.219, 0.589, 6.965], [2.446, 10.055, 8.875], [4.106, 4.26, 11.767], [8.275, 10.287, 10.33], [6.163, 3.412, 6.435], [1.375, 8.033, 5.431], [4.853, 0.972, 14.651], [6.667, 6.572, 10.03], [5.71, 3.825, 17.232], [8.824, 4.387, 7.253], [4.757, 5.794, 11.776], [5.547, 10.119, 11.631], [7.292, 1.156, 8.077], [0.875, 5.514, 10.329], [5.41, 6.345, 5.941], [4.089, 7.204, 9.755], [6.736, 7.254, 5.632], [0.269, 10.359, 10.115], [0.376, 8.959, 7.683], [8.032, 5.595, 7.933], [9.531, 3.603, 8.493], [0.558, 3.048, 8.515], [3.46, 4.846, 8.514], [6.916, 9.828, 6.231], [4.683, 3.382, 12.986], [5.87, 0.497, 10.278], [0.179, 8.973, 6.084], [4.008, 6.889, 5.247], [3.392, 2.081, 8.536], [5.607, 4.732, 5.618], [1.032, 4.115, 11.108], [7.649, 8.38, 6.423], [3.836, 6.4, 8.391], [9.908, 4.815, 6.112], [5.872, 1.86, 5.968], [9.619, 10.46, 11.232], [5.21, 6.528, 7.54], [1.178, 8.001, 9.972], [8.83, 2.744, 11.698], [7.77, 8.082, 8.033], [5.313, 7.016, 10.818], [9.226, 6.99, 10.008], [9.162, 8.438, 5.785], [3.307, 0.58, 7.913], [7.927, 6.806, 9.03], [9.658, 1.381, 11.975], [10.048, 3.86, 11.763], [0.934, 4.253, 6.007], [2.444, 4.216, 11.929], [4.21, 3.451, 8.799], [7.344, 0.989, 9.718], [0.178, 10.432, 17.009], [1.035, 9.352, 9.115], [0.339, 8.498, 13.263], [0.987, 2.714, 5.385], [4.549, 3.523, 10.386], [1.383, 4.032, 7.536], [1.86, 5.415, 5.374], [4.829, 0.07, 7.661], [1.182, 2.948, 9.983], [7.946, 2.378, 10.335], [2.594, 0.757, 6.458], [7.766, 3.491, 6.453], [7.727, 3.165, 12.775], [0.278, 0.039, 5.578], [2.464, 6.873, 5.844], [5.644, 8.472, 11.501], [0.528, 1.597, 7.767], [0.213, 6.93, 10.68], [1.073, 1.298, 6.237], [7.631, 1.222, 15.506], [4.608, 3.368, 21.105], [8.459, 5.145, 20.592], [2.239, 8.641, 24.332], [0.768, 8.644, 22.938], [7.026, 1.67, 19.044], [8.739, 8.652, 22.731], [2.241, 1.639, 24.331], [8.354, 8.691, 20.584], [9.857, 10.355, 21.06], [7.345, 6.886, 20.93], [1.093, 10.392, 24.753], [1.819, 9.152, 13.39], [2.24, 5.137, 24.329], [10.156, 3.39, 23.216], [9.813, 5.012, 19.124], [7.493, 5.143, 24.316], [3.538, 6.89, 24.702], [4.903, 6.892, 23.226], [3.192, 1.616, 20.607], [3.536, 10.39, 24.707], [4.557, 5.127, 19.241], [9.414, 9.039, 18.812], [7.96, 5.324, 16.325], [8.74, 1.642, 22.734], [1.792, 5.082, 18.999], [0.771, 5.14, 22.933], [4.9, 10.391, 23.229], [3.172, 5.098, 20.638], [10.191, 1.445, 14.691], [4.587, 10.313, 20.963], [2.059, 3.358, 20.857], [3.485, 8.645, 22.746], [4.546, 1.716, 19.14], [9.851, 6.983, 20.902], [7.331, 3.417, 20.844], [2.049, 6.816, 20.845], [6.015, 8.643, 22.933], [4.904, 3.391, 23.226], [0.605, 3.344, 19.42], [9.885, 3.379, 21.09], [6.017, 1.64, 22.939], [6.775, 8.642, 19.217], [10.158, 6.892, 23.215], [3.048, 8.59, 20.642], [8.79, 6.895, 24.684], [6.347, 10.39, 24.751], [7.492, 8.643, 24.318], [8.743, 5.144, 22.731], [5.83, 6.83, 19.542], [1.093, 3.392, 24.753], [8.788, 10.394, 24.694], [3.489, 1.638, 22.745], [1.496, 8.629, 19.177], [0.559, 10.449, 19.433], [2.053, 10.388, 20.889], [7.494, 1.64, 24.322], [10.155, 10.394, 23.219], [3.537, 3.387, 24.702], [5.859, 0.033, 19.358], [8.439, 1.679, 20.602], [6.017, 5.143, 22.932], [6.348, 3.395, 24.747], [1.095, 6.889, 24.747], [6.906, 2.468, 15.346], [8.788, 3.393, 24.687], [0.607, 6.724, 19.296], [3.489, 5.138, 22.746], [5.829, 3.404, 19.421], [0.771, 1.643, 22.937], [6.349, 6.894, 24.746], [7.328, 10.451, 20.863], [10.445, 7.054, 17.274], [9.771, 9.427, 12.472], [7.039, 5.198, 19.063], [1.781, 1.588, 19.053], [1.16, 6.447, 15.651], [0.79, 2.785, 16.793], [6.152, 2.191, 13.487], [4.012, 10.42, 12.09], [4.734, 8.884, 15.004], [6.273, 10.249, 15.552], [4.225, 8.334, 16.967], [5.656, 5.287, 14.921], [0.745, 1.3, 15.963], [10.395, 8.124, 14.822], [5.608, 6.802, 17.245], [6.544, 0.262, 12.787], [9.46, 8.698, 16.76], [2.298, 0.825, 15.295], [3.449, 10.126, 13.943], [7.712, 8.899, 15.956], [2.48, 7.826, 16.383], [9.799, 1.693, 19.132], [6.291, 5.262, 16.468], [4.199, 8.268, 18.98], [0.313, 7.145, 12.315], [5.308, 10.041, 17.326], [4.582, 6.93, 21.136]]}, "structure_after_r2SCAN": {"cell_angstrom": [10.5, 10.5, 30.0], "elements": "O O Si O Si O Si O O O O Si O Si O O Si O O O O O O Si O O O O Si O O O Si Si Si O O Si O O Si O Si O O Si Si O O Si O Si Si O Si Si O O O O O O O O O O O Si O O Si Si O O Hf Hf O O O Hf Hf O O O O Hf Hf O Hf O Hf Hf O O O O O O O Hf Hf O O O O O O O O O Hf Hf O O O Hf Hf O O Hf O Hf O O O O Hf O Hf Hf O Hf Hf O O O O O Hf O Hf O O O O O O O Sn O Sn O O Sn Sn O Tc O O O Sn O Sn O O O Tc O O O O", "tags": "000011001110110101010000001100001000010110110011101011110100011001001010111221221112122122212111212211112111122112121222212221112221122212121221111111111111111111111111111", "positions_angstrom": [[2.664, 7.051, 7.464], [5.564, 3.476, 7.935], [6.219, 0.589, 6.965], [2.446, 10.055, 8.875], [4.092, 4.22, 11.762], [8.216, 10.271, 10.209], [6.163, 3.412, 6.435], [1.375, 8.033, 5.431], [4.553, 0.889, 14.55], [6.665, 6.565, 10.036], [5.07, 3.36, 16.759], [8.824, 4.387, 7.253], [4.749, 5.747, 11.769], [5.401, 10.07, 11.598], [7.292, 1.156, 8.077], [0.821, 5.42, 10.298], [5.41, 6.345, 5.941], [4.076, 7.183, 9.761], [6.736, 7.254, 5.632], [0.254, 10.222, 10.137], [0.376, 8.959, 7.683], [8.032, 5.595, 7.933], [9.531, 3.603, 8.493], [0.558, 3.048, 8.515], [3.46, 4.846, 8.514], [6.916, 9.828, 6.231], [4.661, 3.296, 12.954], [5.827, 0.517, 10.32], [0.179, 8.973, 6.084], [4.008, 6.889, 5.247], [3.392, 2.081, 8.536], [5.607, 4.732, 5.618], [1.001, 4.051, 11.12], [7.649, 8.38, 6.423], [3.836, 6.4, 8.391], [9.908, 4.815, 6.112], [5.872, 1.86, 5.968], [9.522, 10.373, 11.145], [5.21, 6.528, 7.54], [1.236, 7.894, 9.876], [8.795, 2.665, 11.72], [7.77, 8.082, 8.033], [5.296, 6.978, 10.819], [9.231, 6.978, 9.956], [9.162, 8.438, 5.785], [3.307, 0.58, 7.913], [7.912, 6.802, 9.018], [9.626, 1.286, 11.899], [10.033, 3.769, 11.812], [0.934, 4.253, 6.007], [2.426, 4.183, 11.923], [4.21, 3.451, 8.799], [7.285, 1.0, 9.709], [-0.357, 10.02, 16.734], [1.063, 9.294, 9.103], [0.073, 8.448, 13.124], [0.987, 2.714, 5.385], [4.543, 3.5, 10.382], [1.383, 4.032, 7.536], [1.86, 5.415, 5.374], [4.829, 0.07, 7.661], [1.157, 2.895, 9.99], [7.894, 2.373, 10.353], [2.594, 0.757, 6.458], [7.766, 3.491, 6.453], [7.693, 2.999, 12.833], [0.278, 0.039, 5.578], [2.464, 6.873, 5.844], [5.575, 8.442, 11.487], [0.528, 1.597, 7.767], [0.222, 6.873, 10.587], [1.073, 1.298, 6.237], [7.389, 0.694, 15.507], [3.731, 2.932, 20.648], [7.617, 4.718, 20.158], [1.336, 8.21, 23.899], [-0.134, 8.214, 22.505], [6.202, 1.236, 18.629], [7.837, 8.222, 22.298], [1.338, 1.209, 23.898], [7.538, 8.255, 20.174], [8.989, 9.91, 20.634], [6.488, 6.425, 20.521], [0.191, 9.962, 24.32], [1.41, 9.343, 13.284], [1.337, 4.707, 23.896], [9.254, 2.96, 22.783], [8.988, 4.61, 18.702], [6.591, 4.712, 23.883], [2.635, 6.459, 24.269], [4.0, 6.461, 22.793], [2.353, 1.192, 20.167], [2.634, 9.96, 24.274], [3.742, 4.705, 18.797], [8.66, 8.57, 18.382], [7.448, 4.833, 16.143], [7.837, 1.211, 22.301], [0.975, 4.662, 18.562], [-0.131, 4.709, 22.5], [3.998, 9.961, 22.796], [2.33, 4.662, 20.19], [9.844, 0.981, 14.5], [3.723, 9.895, 20.561], [1.189, 2.917, 20.399], [2.583, 8.215, 22.313], [3.722, 1.27, 18.701], [8.993, 6.56, 20.488], [6.451, 3.026, 20.371], [1.21, 6.385, 20.42], [5.112, 8.212, 22.5], [4.001, 2.96, 22.793], [-0.244, 2.929, 18.966], [8.998, 2.965, 20.643], [5.115, 1.209, 22.506], [6.006, 8.213, 18.84], [9.256, 6.461, 22.782], [2.227, 8.18, 20.205], [7.888, 6.464, 24.251], [5.444, 9.959, 24.318], [6.59, 8.212, 23.885], [7.84, 4.713, 22.298], [5.001, 6.436, 19.142], [0.19, 2.961, 24.32], [7.886, 9.964, 24.261], [2.587, 1.208, 22.312], [0.713, 8.202, 18.771], [-0.252, 10.017, 19.045], [1.203, 9.981, 20.486], [6.592, 1.21, 23.889], [9.252, 9.964, 22.786], [2.635, 2.956, 24.269], [5.046, -0.415, 18.986], [7.589, 1.261, 20.169], [5.115, 4.712, 22.499], [5.445, 2.964, 24.314], [0.193, 6.458, 24.314], [6.925, 2.052, 15.339], [7.885, 2.962, 24.254], [-0.204, 6.3, 18.909], [2.586, 4.707, 22.312], [4.973, 2.95, 18.959], [-0.132, 1.212, 22.504], [5.446, 6.463, 24.312], [6.486, 10.029, 20.461], [9.851, 6.627, 16.848], [9.446, 9.271, 12.319], [6.222, 4.819, 18.536], [0.981, 1.139, 18.564], [0.659, 6.062, 15.294], [0.027, 2.53, 16.567], [6.068, 2.066, 13.512], [3.84, 10.375, 11.947], [4.259, 8.692, 14.586], [5.887, 9.896, 15.208], [3.7, 8.009, 16.521], [5.224, 5.142, 14.74], [0.269, 0.99, 15.87], [10.032, 7.915, 14.579], [4.993, 6.478, 16.934], [6.35, 0.109, 12.854], [8.916, 8.303, 16.359], [1.914, 0.704, 15.334], [3.112, 10.17, 13.761], [7.19, 8.409, 15.5], [1.988, 7.46, 15.908], [8.986, 1.248, 18.73], [5.785, 4.878, 16.296], [3.463, 8.002, 18.546], [0.3, 7.113, 12.206], [4.797, 9.663, 16.916], [3.701, 6.518, 20.687]]}, "run_times": ["melt and quench of 2 cells with the learned potential PET-MAD, 64 runs (171 atoms): 4,347 to 7,940 s each on 4 vCPUs (AMD EPYC).", "r²SCAN relaxation, 126 runs (171 atoms): 133 to 1,594 s each on 16 vCPUs (AMD EPYC, Intel Xeon).", "HSE06 single point, 4 runs (171 atoms): 742 to 1,314 s each on 16 vCPUs (AMD EPYC)."]}